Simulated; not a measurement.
{"step": "SiH3Cl* → SiH3* + Cl*", "covered_by": "acac*, 4 in the cell, or 2.6 a nm²", "abbreviations": {"acac": "acetylacetonate, C5H7O2"}, "face": "CoSi(100)", "about": "Part of a network of reactions for the thermal atomic layer deposition of CoSi on itself. The slab was cut from the crystal at rev-vdW-DF2's lattice (a = 4.419 Å), and is 7.5 Å thick, with its lowest 50% of atoms held and Co and Si outermost. In rev-vdW-DF2 it had the lowest surface energy, by only 1 to 3%, of 29 endings of 6 low-index faces that aren't polar, each in its smallest cell, at chemical potentials midway between those of the film's equilibria with its two neighbouring solids. In rev-vdW-DF2's tests of this slab with Cl, CO and an adatom, a finer k-mesh than the energies' moved an energy of adsorption by up to 0.008 eV (0.5%), a wider cell (where the site was the same) by 0.005 eV (0.3%), and more held layers by 0.01 eV (0.7%), where the percentages are of those energies' mean size. The clean slab has no moment in rev-vdW-DF2, but r²SCAN+rVV10 has a magnetic state that is 20 meV an atom lower, which isn't used.", "method": "Plane-wave PAW DFT in our DFT code. rev-vdW-DF2 made the structures and vibrations, from starts that learned potentials proposed, and r²SCAN+rVV10, optB88-vdW and RPBE are single points on those structures. optB88-vdW is close kin to rev-vdW-DF2, so their agreement shows little. RPBE has no dispersion, so it binds large fragments too weakly, to the slab and to each other. A star marks what is adsorbed. Energies are electronic, with no zero-point energy unless they say so. PET-MAD ran with D3 dispersion. The slab is Co64Si64, with its lowest 64 atoms held, in a cell of 1.56 nm² by 25 Å, with a dipole correction. Its k-mesh is 2×2 shifted for structures and 2×2 shifted for energies, which are extrapolated from a Gaussian smearing of 0.2 eV. Each energy had a search for lower electronic states. rev-vdW-DF2's also tested for a magnet, and the other methods have spin only where it found one. In a bond or a structure the slab's atoms are marked (s) and the layer's (l), and z is from the slab's highest atom under the layer alone. Atoms count as bonded within 1.22 times the sum of their covalent radii plus 0.1 Å, and hollows of different stacking aren't told apart. Wavenumbers are with the slab held still, so by the reduced mass the stretch of a bond to one of its atoms is too low, by up to about half where that atom is much the lighter. The layer is held still too, so the stretch of a heavy atom's bond to one of its light atoms can be several times too low. The layer's copies are spectators, and whatever the equation names is added to them. Every structure has that same count, which stay whole on the slab but are arranged anew, and its energy is taken against the layer alone, as its own search arranged it, which needn't be the lowest way. What is added can squeeze the spectators into the rest of a small cell, which can cost more than on a wide face at this coverage. Only a metal atom that is added, bare or in a complex, may bond to spectators, and not if one of its ligands is their like. Any other bond to one counts as another species, and so as another step. Whether such a layer would form, or last at a process's temperature, isn't tested here. Each reactant and product is at its lowest found, in a cell of its own with the whole layer. But SiH3Cl* was sought by landing the free molecule, so a lower form may lie behind a barrier. A path may pass through such a form, and the values still count from the given one.", "the_layer_alone_in_rev-vdW-DF2": {"copies_by_their_bonds": {"C to 1 Co (×3); O to 1 Si (×2)": 1, "C to 1 Co (×2); O to 1 Si (×2)": 1, "C to 1 Co; C to 1 Co and 1 Si; O to 1 Si (×2)": 1, "O to 1 Co; O to 1 Si": 1}}, "search": "The learned potential PET-MAD began 18 scans and 40 guesses with the bonds half made, tried tops in 80 further arrangements of the spectators, and refined the lowest. DFT tried 2 of its lowest paths, and a lower one may exist. Moves between sites, of the spectators too, are taken to be faster than the step.", "known_errors": ["Against 15 barriers of small molecules on Ru, Rh, Ir and NiAl, derived from measurements (three are those of functionals that match molecular beams, one of them RPBE), the mean absolute error was 0.41 eV (46% of the mean size) in rev-vdW-DF2, 0.50 (55%) in r²SCAN+rVV10, 0.35 (39%) in optB88-vdW and 0.16 (18%) in RPBE. On average rev-vdW-DF2 put the 7 from the gas 0.56 eV (77%) too low, the 5 splittings on the surface 0.29 eV (31%) too low and the 3 recombinations 0.28 eV (22%) too high. In rev-vdW-DF2, 29 differences between them of over 0.2 eV (0.87 on average) were 58% off, and 86% had the right sign. So rev-vdW-DF2 missed our pass mark (0.2 eV and 25%, with differences under 50% off and 85% right in sign). RPBE met it. Trends between faces are barely tested. No measured case had a halogen, a precursor or a large ligand, or was on Mo or a silicide.", "That check is of clean faces. Among spectators only two values were checked, water's binding among O on Ru and CO's barrier to burning among O on Rh (with 0.44 of a layer, against the measured 0.5), and the mean absolute error was 0.18 eV (20% of the mean size) in rev-vdW-DF2, 0.33 (37%) in r²SCAN+rVV10, 0.18 (21%) in optB88-vdW and 0.27 (30%) in RPBE. These are too few for a pass.", "A lower arrangement may exist. A fragment that is no step's reactant has seldom had such a start.", "Of 161 random states and tops on covered faces, a search twice as long from another seed found one lower by over 0.1 eV for 29 (18%), by 1.12 eV at most, and only a higher one for 25. It found one for 1 of the 2 that had none.", "In 14 random cases with no spin in the narrower cells, VASP's r²SCAN+rVV10 gave the saddles' heights over their two ends within 0.008 eV of this program's on average (1.0% of their mean size), and 0.04 eV at worst."], "outcome": "The top is a saddle that was converged on DFT's forces, with a negative curvature along its mode. DFT relaxations from its two sides gave the structures before and after it. Those could stop at 0.05 eV/Å, so either may be a shelf and no true minimum.", "top_above_the_reactants_eV": {"covered": {"rev-vdW-DF2": 0.67, "r²SCAN+rVV10": 0.69, "optB88-vdW": 0.64, "RPBE": 0.98, "range": "0.34 eV, 46% of their mean size (0.05 eV without RPBE)"}, "clean": {"rev-vdW-DF2": 0.4, "r²SCAN+rVV10": 0.44, "optB88-vdW": 0.38, "RPBE": 0.38}}, "top_above_the_free_molecule_eV": {"covered": {"rev-vdW-DF2": 0.18, "r²SCAN+rVV10": -0.02, "optB88-vdW": 0.07, "RPBE": 1.31, "range": "1.33 eV, 337% of their mean size (0.20 eV without RPBE)", "signs": "too near zero to tell"}, "clean": {"rev-vdW-DF2": -1.17, "r²SCAN+rVV10": -1.34, "optB88-vdW": -1.11, "RPBE": -0.36}}, "top_above_the_products_eV": {"covered": {"rev-vdW-DF2": 0.82, "r²SCAN+rVV10": 0.77, "optB88-vdW": 0.65, "RPBE": 0.86, "range": "0.21 eV, 27% of their mean size (0.17 eV without RPBE)"}, "clean": {"rev-vdW-DF2": 0.45, "r²SCAN+rVV10": 0.59, "optB88-vdW": 0.34, "RPBE": 0.42}}, "reaction_energy_eV": {"covered": {"rev-vdW-DF2": -0.14, "r²SCAN+rVV10": -0.08, "optB88-vdW": -0.01, "RPBE": 0.12, "range": "0.26 eV, of values near zero (0.13 eV without RPBE)", "signs": "differ, but only by RPBE's"}, "clean": {"rev-vdW-DF2": -0.06, "r²SCAN+rVV10": -0.15, "optB88-vdW": 0.04, "RPBE": -0.04}}, "rise_of_the_top_from_the_clean_face_eV": {"rev-vdW-DF2": 1.35, "r²SCAN+rVV10": 1.33, "optB88-vdW": 1.18, "RPBE": 1.66, "range": "0.48 eV, 35% of their mean size (0.17 eV without RPBE)", "signs": "agree"}, "entrance": "PET-MAD pressed the molecule through the layer onto the slab and lifted it off in several ways, and DFT relaxed only the highest point of the lowest one or two, with the height of its centre held and springs that keep its bonds from stretching far, which can raise it. A point whose layer then moved by over 0.8 Å is passed over, so the easiest way in may be lower. It lay 5.9 Å from the slab, and at -0.14 eV against the free molecule in rev-vdW-DF2. So no clear barrier over the gas was seen, but the potential may hide one further in. The layer moved by up to 0.7 Å in that relaxation, so a point further in may lie higher.", "rates": {"about": "By transition-state theory, at kT/h over the highest in free energy of the top and the two sides, with no tunnelling, diffusion or count of equivalent paths. Where two fragments meet, a constant is per site, and is to be multiplied by both coverages. The adsorbate's atoms vibrate harmonically on a rigid slab, with imaginary modes and those under 50 cm⁻¹ raised to that, which understates the entropy of what is loosely bound. They leave out the layer's own vibrations and the entropy of its arrangements.", "°C": [200, 300, 400], "forward": {"rev-vdW-DF2_zero_point_change_to_the_top_eV": 0.01, "rev-vdW-DF2_prefactor_over_the_top_at_300_°C_per_s": "4.1e+12", "log10_rate_constant_per_s": {"rev-vdW-DF2": [5.3, 6.6, 7.5], "r²SCAN+rVV10": [5.2, 6.5, 7.4], "optB88-vdW": [5.7, 6.9, 7.8], "RPBE": [2.1, 3.9, 5.2], "range": [3.6, 3.0, 2.6], "range_without_RPBE": [0.5, 0.4, 0.4]}}, "backward": {"rev-vdW-DF2_zero_point_change_to_the_top_eV": -0.01, "rev-vdW-DF2_prefactor_over_the_top_at_300_°C_per_s": "8.8e+12", "log10_rate_constant_per_s": {"rev-vdW-DF2": [4.3, 5.8, 6.9], "r²SCAN+rVV10": [4.8, 6.2, 7.3], "optB88-vdW": [6.1, 7.3, 8.2], "RPBE": [3.9, 5.5, 6.6], "range": [2.2, 1.8, 1.6], "range_without_RPBE": [1.8, 1.5, 1.3]}}, "from_the_gas": {"about": "Of an ideal gas that is trapped at every collision, and then either leaves or takes this step, on 15 sites a nm². It assumes a free way to where the path begins, which may be a ready hole in the layer, so the real chance may be orders of magnitude lower.", "collisions_per_site_and_s_at_10_Pa": [9900.0, 9000.0, 8300.0], "log10_chance_per_collision_if_the_way_in_is_free": {"rev-vdW-DF2": [-6.6, -6.1, -5.7], "r²SCAN+rVV10": [-4.4, -4.3, -4.2], "optB88-vdW": [-5.4, -5.1, -4.9], "RPBE": [-18.5, -15.9, -14.1], "range": [14.1, 11.6, 9.9], "range_without_RPBE": [2.2, 1.8, 1.5]}}}, "in_rev-vdW-DF2": {"apart": {"SiH3Cl*": "Si to 1 Co and 1 Si; H to 1 Co; H to 1 Si", "Cl*": "Cl to 1 Co and 1 Si", "SiH3*": "Si to 2 Co and 2 Si; H to 1 Co"}, "along_the_path": {"before": {"eV_against_the_top_on_the_structures_mesh": -0.19, "parting_Si1–Cl5_Å": 2.33, "bonded": "Si to 1 Co and 1 Si; H to 1 Co; Cl to 1 Co"}, "top": {"eV_against_the_top_on_the_structures_mesh": 0.0, "parting_Si1–Cl5_Å": 2.94, "bonded": "Si to 1 Co and 1 Si; H to 1 Co; Cl to 1 Co"}, "after": {"eV_against_the_top_on_the_structures_mesh": -0.26, "parting_Si1–Cl5_Å": 3.71, "bonded": "Si to 1 Co and 1 Si; H to 1 Co; Cl to 1 Co"}}, "at_the_top": {"bonds_to_the_slab_Å": {"Si1–Co(s)": [2.27], "Si1–Si(s)": [2.51], "H4–Co(s)": [1.6], "Cl5–Co(s)": [2.27]}, "own_bonds_Å": {"Si1–H2": 1.49, "Si1–H3": 1.48, "Si1–H4": 1.63}, "bader_charge_e": -0.37, "bader_charges_e": {"Si1": 1.97, "H2": -0.64, "H3": -0.61, "H4": -0.51, "Cl5": -0.58}, "work_function_eV": {"the_layer_alone": 3.63, "with_it": 3.77}, "wavenumbers_cm-1": "57i 76 136 155 224 281 369 460 604 675 900 1317 1634 2144 2253", "to_the_nearest_spectators_Å": ["H3–O(l) 2.24", "H4–O(l) 2.36", "Cl5–H(l) 2.75"], "structure_Å": "Si1 0.00 0.00 1.80; H2 -0.80 -0.77 2.80; H3 0.74 1.09 2.48; H4 1.17 -1.06 1.40; Cl5 -2.07 2.06 2.14; Si(s) -1.46 -0.06 -0.24; Co(s) 0.72 -0.94 -0.13; Co(s) -2.39 2.04 -0.11; O(l) 1.60 3.00 1.69; O(l) 1.36 -3.40 1.66; H(l) -3.45 -0.28 2.54"}}, "notes": ["Some of the clean face's values are from a cell of another width.", "In RPBE the reactant lies above the free molecule at this structure, so barriers and rates from that state mean little there."], "doubts": ["Some of these results are doubtful; see the notes after them."], "notes_on_the_results": {"doubts": ["On PET-MAD 18 of 40 starts of SiH3Cl* on the clean face broke up, so it may split as it lands. Its state is only the lowest that stayed whole."]}, "run_times": ["a search for a fragment's layers with the learned potential PET-MAD (268 atoms): 9,609 s on 16 vCPUs (AMD EPYC).", "anneals by molecular dynamics, and relaxations with a learned potential, and not DFT (184 atoms): 136 s on one shared H100.", "relaxations with a learned potential, and not DFT (184 atoms): 2 s on one shared H100.", "rev-vdW-DF2 relaxation of a slab in our DFT code, 4 runs (184 atoms): 421 to 984 s each on 16 vCPUs (AMD EPYC).", "rev-vdW-DF2 single point on a slab in our DFT code, with a search for lower electronic states, 4 runs (184 to 189 atoms): 63 to 8,222 s each on 16 vCPUs (AMD EPYC, Intel Xeon).", "a search for a fragment's poses with the learned potential PET-MAD (133 atoms): 544 s on 16 vCPUs (AMD EPYC).", "a search for a step's saddles with the learned potential PET-MAD, 2 runs (133 to 189 atoms): 1,445 to 7,029 s each on 16 vCPUs (Intel Xeon).", "a search for a fragment's poses among spectators with the learned potential PET-MAD (189 atoms): 4,014 s on 16 vCPUs (Intel Xeon).", "rev-vdW-DF2 search for a saddle and its ends in our DFT code, with the learned potential PET-MAD choosing the steps (189 atoms): 4,137 s on 16 vCPUs (AMD EPYC).", "r²SCAN+rVV10 single point on a slab in our DFT code, with a search for lower electronic states, 2 runs (184 to 189 atoms): 225 to 230 s each on 16 vCPUs (AMD EPYC).", "optB88-vdW single point on a slab in our DFT code, with a search for lower electronic states, 2 runs (184 to 189 atoms): 78 to 95 s each on 16 vCPUs (AMD EPYC).", "RPBE single point on a slab in our DFT code, with a search for lower electronic states, 2 runs (184 to 189 atoms): 103 to 109 s each on 16 vCPUs (Intel Xeon).", "rev-vdW-DF2 force constants of an adsorbate by finite differences in our DFT code (189 atoms): 713 s on 16 vCPUs (AMD EPYC)."]}